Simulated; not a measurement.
{"what": "The passage of one In atom through graphene with no defect, at 2% biaxial tension.", "series": ["Metals through graphene with no defect, at 2% biaxial tension (the metal changes)", "In through graphene with no defect, under biaxial tension (the strain changes)"], "method": "Plane-wave PAW DFT in our DFT code, with a smooth cutoff about 390 eV, Gaussian smearing of 0.05 eV, a dipole correction and a search for lower electronic states at each minimum and top. Structures, and every value that names no other method, are from r²SCAN+rVV10 on a shifted 2×2 k-mesh, at its own lattice constant. The values of HSE06+rVV10, rev-vdW-DF2, RPBE are single points at those structures, and not their own minima or saddles. HSE06's rVV10 has our DFT code's own fitted damping. RPBE has no dispersion. Each value under energies includes the change that r²SCAN+rVV10 gave on a shifted 4×4 k-mesh. The periodic cell is neutral, with one guest, and the sheet free-standing, with no substrate, metal film or field. Energies are static, with no zero-point or thermal terms, and with collinear spin and no spin–orbit coupling.", "search": "The learned potential PET-MAD-S 1.6 proposed the structures: it dropped the atom on up to ten spots of each face (or of one, where they're alike) and put it at 16 random places in the sheet, all within 2.3 Å of the cell's middle, and relaxed 7 ways through, of which 1 had its minima relaxed in DFT. The minima and tops given here were then relaxed in r²SCAN+rVV10, with every atom free and the cell fixed, the tops by a climbing elastic band. The atom was also dropped on any of the usual sites that those lacked in r²SCAN+rVV10 itself. The path is the lowest over all those hops, which may be joined through copies by symmetry. Hops that looked far lower than the highest weren't climbed. No path was tried on which the atom stays behind in place of one of the sheet's, so a lower route may exist.", "lab_check": "The barriers are unchecked, as we found no measured one for a metal's passage through a known opening. Against related measurements, mostly on supported sheets or bulk crystals, r²SCAN+rVV10 missed two of our marks. Taking a top under the free atom's energy plus 0.3 eV as passable, it gave 4 of 5 reported outcomes (3 of them inferred with DFT's help), but not the only one that was blocked, Au at bilayer silica. For K on graphene it gave a binding 46% (0.46 eV) stronger, and a height just over 7% lower, than those on graphite, against marks of 25% and 7%. It met our marks on 6 bond lengths in graphene's holes (1.2% off on average; 4 are EXAFS fits of N-doped carbon powders) and on adatoms' sites and magnetism (5 of 6 right, but not Co's site).", "known_errors": "The search can miss a lower path or minimum. A second one, with other random starts and twice the effort, moved 5 of 58 random cases' barriers by over 0.1 eV: one down by 0.4 eV (53%), and four up by 8 to 14%. Another learned potential led DFT to a barrier over 0.1 eV lower in 2 of 27 (by 4 to 5%), and to such a deeper minimum in 1 of 28 (by 7% of its binding). Cells about twice as large moved 10 barriers by 0.05 eV on average (1.5% of their mean, but 45% of the smallest), and their binding energies by up to 7%, though the cases that depend most on the k-mesh weren't among them. In 4 cases VASP, on the same structures, differed by up to 0.02 eV in the barrier (at most 8%) and up to 0.13 eV in the binding energy (29% of that one).", "definitions": "A minimum counts if the guest has pulled none of the sheet's atoms from its place, or else only where no other was found. A landing is the lowest such one that an atom dropped from that side relaxed into, which can lie within the sheet, or at which the proposed paths stopped at over 0.5 Å from the middle on that side, if the way from there has the same top. A barrier is the path's top over that landing, so it leaves out the energy to get away again afterwards. The binding energy is the free atom's and the empty sheet's, less that of the deepest minimum that counts, which needn't lie on the path. A height is over the sheet's middle plane, as that lies about the atom. The solid metal is tetragonal In.", "doubts": ["Some of these results are doubtful; see the notes after them."], "empty_sheet": {"cell": "C72", "unstrained_lattice_constant_A": 2.455, "faces_are_alike": true, "widest_straight_channel_radius_to_the_nuclei_A": 1.45, "buckling_A": 0.0, "cell_moment_muB": {"r²SCAN+rVV10": 0.0, "HSE06+rVV10": 0.0, "rev-vdW-DF2": 0.0, "RPBE": 0.0}, "work_function_of_the_upper_face_eV": 4.44}, "free_atom_moment_muB": {"r²SCAN+rVV10": 1.0, "HSE06+rVV10": 1.0, "rev-vdW-DF2": 1.0, "RPBE": 1.0}, "energies": {"barrier_from_above_eV": {"r²SCAN+rVV10": 11.42, "HSE06+rVV10": 11.75, "rev-vdW-DF2": 11.36, "RPBE": 11.28}, "binding_energy_eV": {"r²SCAN+rVV10": 1.13, "HSE06+rVV10": 1.13, "rev-vdW-DF2": 1.12, "RPBE": 0.55}, "top_over_the_free_atom_eV": {"r²SCAN+rVV10": 10.29, "HSE06+rVV10": 10.62, "rev-vdW-DF2": 10.24, "RPBE": 10.73}, "deepest_minimum_over_the_solid_metal_eV": {"r²SCAN+rVV10": 1.52}, "top_over_the_solid_metal_eV": {"r²SCAN+rVV10": 12.94}}, "agreement": {"barrier_from_above": "The 4 functionals span 0.47 eV (4% of r²SCAN+rVV10's value), and agree on the sign.", "binding_energy": "The 4 functionals span 0.58 eV (51% of r²SCAN+rVV10's value), and agree on the sign.", "top_over_the_free_atom": "The 4 functionals span 0.49 eV (5% of r²SCAN+rVV10's value), and agree on the sign."}, "rates": {"about": "log₁₀ of the passages a second of an atom at the upper landing, by Arrhenius's law with an assumed, and not calculated, attempt frequency of 10¹³ per second. It leaves out getting away on the far side, and the atom's leaving by easier ways.", "at_100_C": {"r²SCAN+rVV10": -141.2, "HSE06+rVV10": -145.7, "rev-vdW-DF2": -140.4, "RPBE": -139.3, "spread_in_decades": 6.3}, "at_400_C": {"r²SCAN+rVV10": -72.5, "HSE06+rVV10": -75.0, "rev-vdW-DF2": -72.1, "RPBE": -71.5, "spread_in_decades": 3.5}}, "landing_from_above": {"height_A": 2.39, "nearest_neighbours_A": {"C": [2.8, 2.8, 2.8, 2.8, 2.8, 2.8]}, "guest_hirshfeld_moment_muB": 0.0, "guest_bader_charge_e": 0.71, "largest_move_of_a_sheet_atom_A": 0.01, "cell_moment_muB": {"r²SCAN+rVV10": 0.0, "HSE06+rVV10": 0.8, "rev-vdW-DF2": 0.0, "RPBE": 0.0}, "about_the_moments": "On so coarse a k-mesh a hybrid can give a sheet with little or no gap a false moment.", "work_function_of_the_upper_face_eV": 3.28}, "top_of_the_path": {"height_A": -1.36, "nearest_neighbours_A": {"C": [2.13, 2.13, 2.16, 2.24]}, "guest_hirshfeld_moment_muB": 0.28, "guest_bader_charge_e": 1.16, "sheet_bonds_opened": ["C–C from 1.45 to 3.05 Å", "C–C from 1.45 to 3.10 Å"], "largest_move_of_a_sheet_atom_A": 2.12, "cell_moment_muB": {"r²SCAN+rVV10": 1.0, "HSE06+rVV10": 1.0, "rev-vdW-DF2": 1.0, "RPBE": 1.0}, "work_function_of_the_upper_face_eV": 4.73, "energy_of_bending_the_sheet_alone_eV": 13.51}, "path": {"about": "From above to below, in r²SCAN+rVV10, without the finer mesh. Energies count from the landing from above, and the images' include the smearing's entropy.", "steps": [{"minimum_eV": 0.0, "height_A": 2.39, "nearest_neighbours_A": {"C": [2.8, 2.8, 2.8, 2.8, 2.8, 2.8]}}, {"hop": "climbed", "top_eV": 11.25, "images_height_A": [2.39, 2.44, 2.07, 1.44, -0.33, -1.36, -2.2, -2.49, -2.39], "images_eV": [0.0, 0.13, 2.61, 9.32, 11.08, 11.26, 7.7, 0.91, 0.0], "images_cell_moment_muB": [0.0, 0.0, 0.0, 1.0, 1.0, 1.0, 1.0, 0.0, 0.0]}, {"minimum_eV": 0.0, "height_A": -2.39, "nearest_neighbours_A": {"C": [2.8, 2.8, 2.8, 2.8, 2.8, 2.8]}}]}, "structures": {"about": "Cartesian positions in Å, from r²SCAN+rVV10, of the guest and of 24 of the sheet's atoms about its way.", "cell": [[15.023, 0.0, 0.0], [-7.512, 13.01, 0.0], [0.0, 0.0, 14.0]], "empty": ["C 0.00 1.45 0.00", "C 1.25 0.72 0.00", "C -1.25 3.61 0.00", "C 0.00 2.89 0.00", "C 2.50 -2.89 0.00", "C 1.25 -0.72 0.00", "C 2.50 -1.45 0.00", "C 2.50 1.45 0.00", "C 3.76 0.72 0.00", "C 1.25 3.61 0.00", "C 2.50 2.89 0.00", "C 3.76 -0.72 0.00", "C -3.76 0.72 0.00", "C -2.50 -2.89 0.00", "C -1.25 -3.61 0.00", "C -3.76 -0.72 0.00", "C -2.50 -1.45 0.00", "C -2.50 1.45 0.00", "C -1.25 0.72 0.00", "C -2.50 2.89 0.00", "C 0.00 -2.89 0.00", "C 1.25 -3.61 0.00", "C -1.25 -0.72 0.00", "C 0.00 -1.45 0.00"], "landing_from_above": ["In 0.00 0.00 2.39", "C 0.00 1.46 0.00", "C 1.26 0.73 0.00", "C -1.25 3.62 0.00", "C 0.00 2.90 0.00", "C 2.51 -2.90 0.01", "C 1.26 -0.73 0.00", "C 2.51 -1.45 0.01", "C 2.51 1.45 0.01", "C 3.76 0.72 0.01", "C 1.25 3.62 0.00", "C 2.51 2.90 0.00", "C 3.76 -0.72 0.01", "C -3.76 0.72 0.00", "C -2.51 -2.90 0.00", "C -1.25 -3.62 0.00", "C -3.76 -0.72 0.00", "C -2.51 -1.45 0.00", "C -2.51 1.45 0.00", "C -1.26 0.73 0.00", "C -2.51 2.90 0.00", "C 0.00 -2.90 0.00", "C 1.25 -3.62 0.00", "C -1.26 -0.73 0.00", "C 0.00 -1.46 0.00"], "top_of_the_path": ["In -0.29 -0.10 -1.90", "C 0.32 1.47 -0.55", "C 1.45 0.75 -0.10", "C -1.23 3.56 -0.34", "C 0.11 2.86 -0.34", "C 2.58 -2.91 0.18", "C 1.44 -0.76 -0.04", "C 2.63 -1.47 0.21", "C 2.63 1.47 0.20", "C 3.85 0.73 0.32", "C 1.32 3.61 -0.02", "C 2.58 2.91 0.14", "C 3.85 -0.73 0.32", "C -3.91 0.72 -0.15", "C -2.53 -2.88 -0.40", "C -1.22 -3.56 -0.29", "C -3.90 -0.73 -0.18", "C -2.81 -1.47 -0.78", "C -2.82 1.49 -0.72", "C -2.38 0.71 -1.76", "C -2.54 2.89 -0.37", "C 0.10 -2.87 -0.21", "C 1.32 -3.62 0.05", "C -2.35 -0.64 -1.81", "C 0.26 -1.47 -0.35"]}, "notes_on_the_results": {"doubts": ["The finer k-mesh moved r²SCAN+rVV10's binding energy from 0.94 to 1.13 eV, so it probably depends on the cell's size too."]}, "run_times": ["relaxation with r²SCAN+rVV10 in our DFT code (2 atoms): 4 s on 8 vCPUs (AMD EPYC).", "starting structures, relaxed by the learned potential PET-MAD-S 1.6 (72 atoms): 87 s on 4 vCPUs (AMD EPYC).", "r²SCAN+rVV10 relaxations in our DFT code, with searches for lower electronic states, 6 runs (72 to 73 atoms): 101 to 493 s each on 16 vCPUs (AMD EPYC, AMD EPYC 9755, Intel Xeon).", "a search for resting places and paths, by the learned potential PET-MAD-S 1.6 (73 atoms): 529 s on 8 vCPUs (Intel Xeon).", "r²SCAN+rVV10 climbing elastic band in our DFT code, with a search for lower electronic states at its top, 2 runs (73 atoms): 358 to 4,045 s each on 16 vCPUs (AMD EPYC, Intel Xeon).", "single points in our DFT code, with searches for lower electronic states, by r²SCAN+rVV10, rev-vdW-DF2, RPBE, 4 runs (1 to 73 atoms): 323 to 1,562 s each on 16 vCPUs (AMD EPYC, Intel Xeon).", "HSE06+rVV10 single point in our DFT code, started from r²SCAN+rVV10's, with searches for lower electronic states, 2 runs (73 atoms): 29 to 37 s each on one H100.", "single points in our DFT code, with searches for lower electronic states, by r²SCAN+rVV10 (72 atoms): 244 s on 16 vCPUs (Intel Xeon).", "HSE06+rVV10 single point in our DFT code, started from r²SCAN+rVV10's, with searches for lower electronic states, 2 runs (1 to 72 atoms): 19 to 27 s each on one H200.", "r²SCAN+rVV10 relaxation of the solid metal in our DFT code (1 atoms): 24 s on 8 vCPUs (AMD EPYC)."]}